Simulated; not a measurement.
{"formula": "MgHg", "space_group": "Pm-3m", "property": "relaxed structure and formation energy", "method": {"name": "r²SCAN", "program": "our DFT code", "known_error": "On alloys and other crystals with few anions or none in our tests, it missed measured formation enthalpies by 0.05 eV per atom and volumes by 1.5% on average. Its competing phases and elements may have used one too. Put on one zero, their energies agreed within 0.13 meV per atom in nine of ten, but about one magnetic run in fifty ended in another state."}, "notes": ["A learned potential took the relaxation's first steps, and DFT finished it. No distortion of lower symmetry was looked for, except any that an order of spins or orbitals brings, so the crystal may be unstable against one.", "The values with spin–orbit coupling rest on a further run, with no atom moved. All the others leave it out. In our tests on six compounds, our DFT code and VASP differed by 0.01 eV per atom on average in the coupling's effect on the formation energy.", "The hull is built from a list of measured and predicted phases of these elements, in the same method. Most of those were relaxed by a learned potential and then loosely by DFT, which in a few left the potential's cell as it was.", "The states at the Fermi level are averaged over about 0.1 eV.", "The formation energy is relative to hcp Mg and solid Hg.", "Our list of phases has no other structure of this formula, so none was compared."], "values": {"formation_energy_eV_per_atom": -0.225, "energy_above_hull_meV_per_atom": 0, "cohesive_energy_eV_per_atom": 1.31, "band_gap_eV": 0.0, "states_at_fermi_level_per_eV_per_atom": 0.31, "unenhanced_sommerfeld_coefficient_mJ_per_K2_per_mol_of_atoms": 0.73, "density_g_per_cm3": 9.09, "volume_Å3_per_atom": 20.54, "magnetic_order": "none", "formation_energy_with_spin_orbit_eV_per_atom": -0.279, "band_gap_with_spin_orbit_eV": 0.0, "states_at_fermi_level_with_spin_orbit_per_eV_per_atom": 0.32, "dimensions_of_bonding": 3, "is_polar": false, "nearest_neighbours_Å": {"Mg–Hg": 2.99}, "neighbours": {"Mg": "8 Hg at 2.99 Å and 6 Mg at 3.45 Å", "Hg": "8 Mg at 2.99 Å and 6 Hg at 3.45 Å"}, "lowest_mixture_of_other_formulas": [{"formula": "Mg5Hg6", "space_group": "Immm", "share_of_atoms": 0.55, "formation_energy_eV_per_atom": -0.186, "structure_is_from": "Alexandria"}, {"formula": "Mg5Hg4", "space_group": "P6_3/mcm", "share_of_atoms": 0.45, "formation_energy_eV_per_atom": -0.211, "structure_is_from": "Alexandria"}], "energy_above_that_mixture_meV_per_atom": -28}, "measured": ["Measured at an unlisted temperature: a = 3.440 Å (Wyckoff, Crystal Structures, volume 1, 1963; COD 9008819). The relaxed volume is 1.0% larger.", "The measured melting point is 897 K, by thermal analysis (quoted by Hirayama et al., Solubility Data Series, 1986).", "Measured: band gap 0 eV (B2, CsCl type, a metal, no gap).", "Measured: formation enthalpy -56.3 kJ/mol for MgHg (298 K, Knudsen effusion mass spectrometry).", "Measured: formation enthalpy -56.3 kJ/mol for MgHg, or -0.292 eV/atom (298 K, Knudsen effusion mass spectrometry).", "Measured: volume 20.35 Å³/atom (diffraction)."], "structure": {"cell": {"a": 3.451}, "sites": [["Mg", "1a", 0, 0, 0], ["Hg", "1b", 0.5, 0.5, 0.5]], "relaxed_in": "r²SCAN", "before_relaxation": {"source": "a measured one from the Crystallography Open Database", "space_group": "Pm-3m", "cell": {"a": 3.44}, "sites": [["Mg", "1a", 0, 0, 0], ["Hg", "1b", 0.5, 0.5, 0.5]]}}, "notes_on_the_results": {"notes": ["The relaxed crystal is itself among the listed phases, one from the Materials Project, and the Materials Project or the COD lists a sample in its space group.", "No lower state came from starting with parallel spins."]}, "run_times": {"relaxation_and_ground_state": ["Our DFT code, r²SCAN single point, 4 runs (2 atoms): from 4 s (1,372 k-points, light settings) to 7 s (1,372 k-points, spin-polarised, light settings) on 4 vCPUs (AMD EPYC), summing to 20 s.", "Our DFT code, r²SCAN relaxation, 2 runs (2 atoms, 4 steps): 6 s (2,000 k-points) and 11 s (5,324 k-points) on 4 vCPUs (AMD EPYC).", "Our DFT code, r²SCAN single point with band energies (2 atoms, 1,024 k-points, bands at 190 k-points): 6 s on 4 vCPUs (AMD EPYC).", "Our DFT code, r²SCAN single point with density of states (2 atoms, 3,456 k-points): 7 s on 4 vCPUs (AMD EPYC).", "Our DFT code, r²SCAN+SOC single point with density of states (2 atoms, 3,456 k-points): 12 s on 4 vCPUs (AMD EPYC).", "Together these used 4.1 vCPU-minutes."]}}